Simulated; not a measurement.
{"material": "amorphous SiO₂/largely crystalline HfO₂ with an oxide layer of 50% Be and 50% Ho, at 10.9×10¹⁴ cations/cm²", "family": "thinner and thicker dipole layers between amorphous silica and largely crystalline hafnia", "design": {"dopant": "Ho", "codopant": "Be", "share": 50, "cations": 12}, "added_cations_1e14_per_cm2": {"Be": 5.44, "Ho": 5.44}, "method": "Learned potentials made this structure. NEP89 quenched the two films, and PET-MAD relaxed them, and then, with every mass set to 25 u, melted the middle of the stack at 5000 K, held it at 3200 K for 4.5 ps, cooled it to 1400 K in 9 ps and then to 100 K, and relaxed it. r²SCAN in our DFT code at 500 eV (PAW, Γ point, dipole correction) then relaxed it for up to 12 steps, towards 0.12 eV/Å. Atoms tagged 0 stayed where the potentials put them, and those tagged 2 moved as one body. The undoped stacks' and crystalline oxides' values were calculated beforehand in our DFT code, with the same PAW files. A threshold shift is the vacuum step of a blank, which is the same stack with a layer of HfO₂, less this stack's. The learned potential is poor for open 4f shells, so it melted Y in place of Ho, and only the DFT relaxation tells the two apart. There Ho is trivalent, with its 4f electrons held in the core, so their levels are left out of the gap. The blank's layer has as many cations as this one. What HSE06 adds to the blank is taken from a blank with eight. No cell was tested for whether bonds still join the silica to the hafnia.", "check_against_measurements": "At this dose the method failed its check. With La, Al and Y, mean shifts from the blank were 0.37 V off, where predicting no shift gives 0.29, though the three came out in the measured order. From the stack with no layer, which wasn't the check's zero, they were 0.20 V off. The measured values were interpolated or scaled from other doses, and the other elements and quantities are unchecked at this one. No measured shift was compared for Be. No measured shift was compared for Ho.", "limits": "There is no silicon channel, gate metal or fixed charge, and the layer was put at the interface by hand. The potentials have no explicit long-range electrostatics. PET-MAD's energies favour large dipoles more than r²SCAN's do, so it probably exaggerates differences between layers. The slab's free faces can set its gap. The melt's height is fixed by an assumed volume for each oxide, which the added thickness mostly repeats.", "note": "This is one small glass. Its step scatters from glass to glass by 0.6 to 1.2 V, depending on the layer, so only the mean of many is a prediction. A state's shares are as our DFT code divides it among the atoms, and another division would give other shares.", "caution": "Some of these results are doubtful; see the notes after them.", "zero_of_the_shifts": "The blank only adds HfO₂ to HfO₂, which should shift nothing, yet its vacuum step lies 0.41 ± 0.05 V from that of the stack with no layer, for an unknown cause. So the zero of these shifts is unsure by about that much, and those from the blank were mostly more negative than the measured ones. This layer's mean shift is negative from the blank and positive from the stack with no layer, so the calculation doesn't show which way it moves a threshold.", "threshold_shift_of_all_cells_V": {"mean": -0.375, "standard_error": 0.075, "cells": 128, "mean_from_the_stack_with_no_layer": 0.035}, "r2SCAN": {"vacuum_step_hafnia_less_silica_eV": -1.287, "slab_gap_eV": 3.843, "highest_filled_state_shares": {"O": 0.94, "Si": 0.0, "Hf": 0.05, "Ho": 0.01, "Be": 0.0}, "lowest_empty_state_shares": {"O": 0.42, "Si": 0.0, "Hf": 0.58, "Ho": 0.0, "Be": 0.0}, "threshold_shift_V": -0.441, "largest_force_left_eV_per_angstrom": 0.044, "dopants": {"Be": {"effective_coordination_number": 3.14, "oxygen_bond_angstrom": 1.582, "share_of_its_oxygens_on_Si": 0.31, "share_of_its_oxygens_on_Hf": 0.5}, "Ho": {"effective_coordination_number": 5.5, "oxygen_bond_angstrom": 2.253, "share_of_its_oxygens_on_Si": 0.34, "share_of_its_oxygens_on_Hf": 0.59}}, "Si_O_Si_bridges": 43, "oxygens_on_one_Si": 10, "O_O_bonds": 0}, "structure_from_the_learned_potentials": {"cell_angstrom": [10.5, 10.5, 29.0], "elements": "O O O Si O Si Si Si Si O O O Si O O Si O O Si O Si O O Si O Si O Si O Si O O O O O Si O O Si O Si O O O O O O Si O O O O O O O Si O Si Si Si Si O Si O O O O O Si O O O O Hf O Hf Hf O O O O O O O O O Hf Hf O O O Hf O Hf O O O O Hf O Hf O O O Hf O Hf Hf O O O O Hf Hf Hf O Hf Hf O Hf O O O Hf Hf Hf O O O Hf O Hf O O O O O O O O Hf O O O Ho O O Be O Ho Be O O Ho O Be Be O O Be O Ho O O O O O O Ho Be Ho", "tags": "101001111001011111000011000010001111110101010010000100011110101101010100221221221222211121211122222122112111212212211112111122121221112121111222111111111111111111111111111", "positions_angstrom": [[2.647, 4.844, 10.173], [8.64, 5.703, 7.395], [2.143, 9.765, 9.034], [5.654, 4.928, 6.586], [6.681, 10.021, 8.695], [6.071, 1.013, 8.984], [2.581, 4.373, 11.734], [1.412, 7.8, 15.107], [1.466, 4.712, 9.067], [6.353, 4.644, 8.032], [8.553, 8.902, 7.277], [1.87, 2.905, 11.909], [1.719, 0.686, 8.376], [7.948, 0.974, 11.835], [9.599, 5.799, 11.642], [9.223, 10.492, 11.305], [4.728, 0.77, 9.89], [0.135, 0.725, 11.671], [2.967, 1.622, 5.807], [2.766, 3.223, 5.496], [8.082, 9.222, 8.774], [2.188, 3.916, 7.865], [7.908, 7.946, 9.728], [1.518, 1.453, 11.232], [8.873, 7.211, 5.248], [7.969, 4.474, 8.242], [9.904, 9.843, 5.236], [2.728, 4.519, 6.45], [1.768, 7.73, 10.629], [0.227, 0.651, 5.777], [0.451, 7.987, 6.618], [4.494, 1.259, 5.314], [9.039, 3.136, 11.5], [9.104, 10.226, 9.7], [8.184, 4.698, 9.791], [2.659, 8.266, 9.302], [1.487, 1.668, 9.627], [3.655, 7.195, 12.269], [8.563, 2.838, 5.854], [2.747, 0.438, 11.609], [8.208, 5.837, 5.825], [6.944, 2.121, 9.851], [2.876, 1.287, 7.401], [6.61, 3.343, 12.34], [8.455, 3.114, 7.468], [5.592, 3.574, 5.72], [5.049, 3.091, 14.396], [9.53, 8.482, 6.064], [0.432, 0.506, 7.393], [6.58, 5.996, 5.777], [1.726, 0.815, 5.115], [1.474, 9.03, 16.213], [4.114, 5.325, 6.711], [0.811, 6.047, 8.404], [7.326, 1.817, 5.439], [1.994, 7.181, 12.179], [5.05, 9.442, 11.839], [4.351, 0.417, 11.424], [4.792, 7.902, 11.293], [1.43, 6.865, 7.152], [7.554, 2.505, 11.333], [1.761, 5.754, 6.001], [9.485, 4.504, 10.757], [0.219, 4.044, 9.821], [8.563, 4.352, 5.169], [2.583, 6.749, 15.475], [5.712, 1.647, 7.553], [4.197, 8.119, 9.816], [5.797, 2.002, 5.982], [1.518, 8.082, 13.429], [2.737, 7.598, 7.782], [9.898, 2.016, 5.473], [8.177, 3.006, 22.072], [9.65, 10.005, 23.456], [5.67, 4.729, 16.57], [9.652, 3.005, 23.456], [1.813, 8.255, 22.353], [7.831, 8.307, 19.886], [0.446, 4.753, 23.824], [2.926, 6.505, 22.068], [8.807, 9.273, 12.282], [5.647, 6.507, 21.875], [8.505, 1.256, 23.885], [3.254, 4.755, 23.883], [8.175, 6.508, 22.072], [10.239, 9.261, 18.488], [1.534, 4.947, 18.431], [6.642, 4.622, 18.483], [0.446, 8.256, 23.827], [0.376, 6.62, 18.134], [5.646, 10.005, 21.875], [4.502, 10.026, 19.929], [10.308, 4.47, 19.541], [4.127, 6.194, 16.629], [0.4, 3.004, 21.868], [5.694, 1.254, 23.831], [2.928, 3.005, 22.068], [8.506, 8.257, 23.885], [4.4, 3.004, 23.458], [2.703, 10.304, 18.914], [7.063, 1.256, 22.36], [3.253, 1.256, 23.882], [8.101, 6.193, 14.453], [3.167, 4.38, 17.099], [7.065, 4.756, 22.358], [5.616, 9.551, 18.467], [4.058, 6.253, 20.06], [1.576, 8.521, 18.486], [0.397, 10.004, 21.869], [5.006, 4.276, 19.7], [0.398, 6.506, 21.87], [8.506, 4.758, 23.884], [6.761, 8.055, 17.906], [7.061, 8.256, 22.362], [1.815, 4.753, 22.353], [8.047, 3.109, 18.348], [4.378, 2.924, 16.21], [1.136, 2.352, 16.752], [8.056, 8.12, 16.33], [4.397, 10.004, 23.459], [2.96, 6.723, 18.295], [7.652, 4.764, 20.326], [4.05, 1.627, 20.023], [9.075, 2.973, 20.061], [1.814, 1.255, 22.352], [9.651, 6.506, 23.456], [10.026, 1.293, 16.512], [5.695, 4.754, 23.829], [1.487, 8.105, 20.331], [4.398, 6.504, 23.459], [5.649, 3.004, 21.874], [8.744, 10.289, 19.657], [8.006, 6.095, 18.018], [5.417, 7.727, 16.232], [3.253, 8.255, 23.881], [4.159, 8.183, 20.421], [0.445, 1.256, 23.824], [7.435, 1.264, 20.349], [2.418, 4.979, 20.251], [10.025, 1.298, 19.806], [7.863, 1.804, 16.664], [2.925, 10.005, 22.069], [8.174, 10.006, 22.072], [5.693, 8.255, 23.834], [9.363, 6.492, 19.856], [1.851, 2.489, 18.57], [5.513, 6.507, 18.562], [7.794, 7.602, 14.903], [6.722, 8.293, 13.972], [6.83, 10.384, 13.455], [5.085, 2.95, 12.838], [10.366, 7.384, 15.273], [5.073, 1.346, 12.506], [8.07, 7.268, 11.756], [5.876, 6.778, 11.637], [5.63, 7.469, 14.719], [2.766, 1.394, 19.112], [7.849, 0.49, 15.125], [5.877, 2.004, 17.043], [4.653, 5.907, 12.77], [5.104, 6.104, 14.238], [6.793, 4.486, 14.451], [2.756, 1.848, 15.813], [1.72, 5.588, 12.425], [4.102, 4.382, 12.324], [8.06, 0.006, 17.841], [0.502, 4.217, 16.722], [8.224, 3.597, 15.727], [9.411, 5.694, 16.291], [4.763, 2.941, 20.457], [9.675, 9.612, 16.358]]}, "structure_after_r2SCAN": {"cell_angstrom": [10.5, 10.5, 29.0], "elements": "O O O Si O Si Si Si Si O O O Si O O Si O O Si O Si O O Si O Si O Si O Si O O O O O Si O O Si O Si O O O O O O Si O O O O O O O Si O Si Si Si Si O Si O O O O O Si O O O O Hf O Hf Hf O O O O O O O O O Hf Hf O O O Hf O Hf O O O O Hf O Hf O O O Hf O Hf Hf O O O O Hf Hf Hf O Hf Hf O Hf O O O Hf Hf Hf O O O Hf O Hf O O O O O O O O Hf O O O Ho O O Be O Ho Be O O Ho O Be Be O O Be O Ho O O O O O O Ho Be Ho", "tags": "101001111001011111000011000010001111110101010010000100011110101101010100221221221222211121211122222122112111212212211112111122121221112121111222111111111111111111111111111", "positions_angstrom": [[2.635, 4.801, 10.155], [8.64, 5.703, 7.395], [2.15, 9.757, 9.02], [5.654, 4.928, 6.586], [6.681, 10.021, 8.695], [6.072, 0.999, 8.968], [2.644, 4.281, 11.698], [1.6, 7.644, 14.931], [1.46, 4.703, 9.05], [6.353, 4.644, 8.032], [8.553, 8.902, 7.277], [1.911, 2.83, 11.915], [1.719, 0.686, 8.376], [8.042, 0.9, 11.773], [9.717, 5.752, 11.563], [9.307, 10.416, 11.252], [4.726, 0.739, 9.853], [0.217, 0.618, 11.666], [2.967, 1.622, 5.807], [2.766, 3.223, 5.496], [8.082, 9.222, 8.774], [2.188, 3.916, 7.865], [7.899, 7.944, 9.715], [1.591, 1.37, 11.239], [8.873, 7.211, 5.248], [7.969, 4.474, 8.242], [9.904, 9.843, 5.236], [2.728, 4.519, 6.45], [1.839, 7.666, 10.574], [0.227, 0.651, 5.777], [0.451, 7.987, 6.618], [4.494, 1.259, 5.314], [9.117, 3.067, 11.437], [9.159, 10.197, 9.647], [8.195, 4.681, 9.794], [2.696, 8.269, 9.273], [1.52, 1.641, 9.645], [3.774, 7.052, 12.129], [8.563, 2.838, 5.854], [2.826, 0.36, 11.608], [8.208, 5.837, 5.825], [6.995, 2.071, 9.806], [2.876, 1.287, 7.401], [6.696, 3.283, 12.236], [8.455, 3.114, 7.468], [5.592, 3.574, 5.72], [5.156, 2.982, 14.232], [9.53, 8.482, 6.064], [0.432, 0.506, 7.393], [6.58, 5.996, 5.777], [1.726, 0.815, 5.115], [1.646, 8.863, 16.029], [4.114, 5.325, 6.711], [0.811, 6.047, 8.404], [7.326, 1.817, 5.439], [2.116, 7.081, 12.093], [5.127, 9.329, 11.758], [4.425, 0.319, 11.384], [4.885, 7.802, 11.16], [1.43, 6.865, 7.152], [7.64, 2.422, 11.266], [1.761, 5.754, 6.001], [9.534, 4.449, 10.707], [0.212, 3.972, 9.722], [8.563, 4.352, 5.169], [2.796, 6.611, 15.244], [5.712, 1.647, 7.553], [4.252, 8.114, 9.722], [5.797, 2.002, 5.982], [1.681, 8.046, 13.298], [2.737, 7.598, 7.782], [9.898, 2.016, 5.473], [8.362, 2.715, 21.77], [9.836, 9.714, 23.155], [5.883, 4.49, 16.34], [9.838, 2.714, 23.155], [1.998, 7.964, 22.052], [8.019, 8.014, 19.636], [0.632, 4.462, 23.522], [3.112, 6.214, 21.767], [8.875, 9.171, 12.183], [5.832, 6.216, 21.573], [8.69, 0.966, 23.583], [3.439, 4.464, 23.581], [8.36, 6.217, 21.771], [10.403, 8.93, 18.256], [1.732, 4.665, 18.143], [6.873, 4.363, 18.211], [0.631, 7.965, 23.526], [0.566, 6.325, 17.854], [5.831, 9.714, 21.574], [4.683, 9.749, 19.663], [10.513, 4.188, 19.254], [4.332, 5.964, 16.362], [0.585, 2.714, 21.567], [5.88, 0.964, 23.53], [3.114, 2.714, 21.767], [8.691, 7.966, 23.584], [4.585, 2.713, 23.157], [2.888, 10.02, 18.639], [7.249, 0.966, 22.059], [3.438, 0.965, 23.58], [8.285, 5.97, 14.262], [3.368, 4.164, 16.818], [7.25, 4.465, 22.057], [5.828, 9.298, 18.228], [4.253, 5.985, 19.78], [1.767, 8.238, 18.218], [0.582, 9.713, 21.568], [5.228, 3.993, 19.411], [0.583, 6.215, 21.568], [8.692, 4.467, 23.582], [6.97, 7.799, 17.667], [7.247, 7.966, 22.06], [2.001, 4.463, 22.052], [8.264, 2.844, 18.084], [4.555, 2.67, 16.016], [1.332, 2.074, 16.431], [8.247, 7.913, 16.099], [4.582, 9.714, 23.158], [3.157, 6.478, 18.019], [7.887, 4.5, 20.039], [4.24, 1.356, 19.719], [9.293, 2.691, 19.788], [2.0, 0.965, 22.051], [9.836, 6.215, 23.155], [10.219, 1.028, 16.23], [5.88, 4.464, 23.527], [1.694, 7.807, 20.051], [4.583, 6.213, 23.157], [5.835, 2.714, 21.573], [8.951, 10.002, 19.411], [8.231, 5.836, 17.738], [5.624, 7.508, 16.001], [3.438, 7.964, 23.579], [4.352, 7.908, 20.153], [0.631, 0.965, 23.523], [7.628, 0.98, 20.057], [2.633, 4.688, 19.951], [10.233, 1.017, 19.517], [8.076, 1.555, 16.418], [3.11, 9.715, 21.768], [8.36, 9.715, 21.771], [5.879, 7.964, 23.532], [9.559, 6.201, 19.562], [2.074, 2.205, 18.24], [5.724, 6.248, 18.31], [7.995, 7.381, 14.696], [6.93, 8.059, 13.728], [6.958, 10.177, 13.288], [5.189, 2.845, 12.7], [10.573, 7.166, 15.085], [5.224, 1.228, 12.42], [8.128, 7.16, 11.682], [5.964, 6.651, 11.438], [5.831, 7.261, 14.493], [2.97, 1.102, 18.802], [8.031, 0.223, 14.906], [6.096, 1.747, 16.775], [4.82, 5.746, 12.563], [5.29, 5.909, 14.027], [6.958, 4.284, 14.317], [2.97, 1.592, 15.507], [1.828, 5.505, 12.427], [4.201, 4.245, 12.166], [8.288, -0.247, 17.595], [0.714, 3.94, 16.426], [8.437, 3.352, 15.488], [9.643, 5.434, 16.036], [4.968, 2.661, 20.153], [9.859, 9.369, 16.16]]}, "notes_on_the_results": {"known_limit": "Where our DFT code holds a lanthanide's 4f shell in the core, it uses pslibrary's PAW files with an added f projector. That projector was set by agreement with VASP, so a repeat in VASP isn't wholly independent. "}, "run_times": ["melt and quench of 2 cells with the learned potential PET-MAD, 64 runs (171 atoms): 2,297 to 5,352 s each on 4 vCPUs (AMD EPYC, Intel Xeon).", "r²SCAN relaxation in our DFT code, 128 runs (171 atoms): 134 to 730 s each on 16 vCPUs (AMD EPYC, Intel Xeon).", "HSE06 single point in our DFT code, 4 runs (171 atoms): 404 to 484 s each on 16 vCPUs (AMD EPYC)."]}